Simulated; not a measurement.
{"formula": "Ba4TiRe2O12", "space_group": "R-3m", "property": "band gap", "method": {"name": "HSE06, without phonons or spin–orbit coupling", "program": "dft", "known_error": "In our one test on a magnet of a 4d or 5d metal HSE06's gap was about 2 eV wider than the measured one, and in 44 magnetic insulators of 3d metals it missed by 0.7 eV on average."}, "notes": ["The least direct gap is taken within one spin.", "HSE06's band edges were sought on its k-mesh, at points where the ground state's bands lie at or near their edges, and where its own levels pointed to a narrower gap. So a place that symmetry doesn't fix is usually taken from those bands, and is only rough.", "HSE06 with spin–orbit coupling isn't set up here for magnets.", "Spin–orbit coupling, which is left out, may change this gap.", "An atomic sphere holds only a third to three quarters of a 4d or 5d ion's spin.", "Coordinates of k are in the reciprocal axes of the conventional cell.", "The remaining notes are on the crystal's structure and ground state.", "The magnetic orders were compared without spin–orbit coupling, which is strong on Re, and can change which is lowest.", "r²SCAN+U can choose the wrong magnetic order, or give one to a crystal that really has none."], "caution": "Some of these results are doubtful; see the notes after them.", "structure": {"cell": {"a": 5.699, "c": 27.697}, "sites": [["Ba", "6c", 0, 0, 0.1326], ["Ba", "6c", 0, 0, 0.2906], ["Ti", "3a", 0, 0, 0], ["Re", "6c", 0, 0, 0.4185], ["O", "18h", 0.1578, 0.8422, 0.453], ["O", "18h", 0.1659, 0.8341, 0.6255]], "relaxed_in": "r²SCAN+U (U = 1.4 eV on Ti)", "starting_structure": "a calculated one from the Open Quantum Materials Database"}, "values": {"band_gap_eV": 0.5, "gap_type": "indirect", "valence_top_at": "near k = (0.25, 0.38, 1)", "conduction_bottom_at": "zone-boundary point k = (0, 0, 1.5)", "least_direct_gap_eV": 0.9, "least_direct_gap_at": "Γ", "band_gap_with_spin_orbit_eV": null, "sizes_of_the_largest_moments_within_atomic_spheres_μB": {"Re": 0.37}}, "ground_state": {"method": "r²SCAN+U", "program": "dft", "energy_above_hull_meV_per_atom": 6, "band_gap_eV": 0.0, "band_gap_with_spin_orbit_eV": 0.0, "magnetic_order": "ferromagnetic"}, "notes_on_the_results": {"notes": ["Those differ slightly, which adds to the error of any difference between the runs, and can by itself fail a check.", "Both edges belong to the majority spin.", "HSE06 was started in more than one way, since it can stay in whichever state of an open shell it begins with.", "The run that is given began from a filling of the orbitals that a search in PBEsol+U had found, with a U on the d or f orbitals in its semilocal first stage alone.", "HSE06 can hold up moments and open a false gap in a compound of a 4d or 5d metal that is really a metal, as many ruthenates and molybdates are.", "The structure was relaxed as a metal's, since r²SCAN+U leaves it no gap.", "The remaining notes are on the crystal's structure and ground state.", "The Ti and Re ions lie on a symmetry axis and, by a rough count from the net moment, may have their d level partly filled, and no run started from a Jahn–Teller distortion that alternates from ion to ion. So r²SCAN+U could have missed a gap that needs such a distortion, or an order of the orbitals or charges.", "The ground state's Fermi level lies about 0.7 eV above a gap of about 1.9 eV, with 2 electrons between them for every 19 atoms.", "The crystal comes out as a metal with its U, which suits insulators: a U favours moments, and an order of charges or orbitals that would open a gap can be missed."]}, "run_times": {"this_property": ["HSE06 single point with band energies, 2 runs (19 atoms, 64 k-points, bands at 7 k-points, spin-polarised): 77 s to 2.4 min each on 16 vCPUs.", "PBEsol+U single point, 2 runs (19 atoms, 16 k-points, spin-polarised): 8 to 10 s each on 4 vCPUs (Intel Xeon).", "PBEsol+U search for the lowest filling of the orbitals (19 atoms, 16 k-points, spin-polarised, light settings): 2.7 min on 4 vCPUs (Intel Xeon).", "HSE06 single point with band energies (19 atoms, 64 k-points, bands at 3 k-points, spin-polarised): 7.5 min on 16 vCPUs (Intel Xeon).", "Together these used 3.2 vCPU-hours."]}}